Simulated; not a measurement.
{"formula": "MnO2", "space_group": "R-3m", "property": "effective masses", "method": {"name": "r²SCAN+U+rVV10 without spin–orbit coupling or phonons, as the bare bands' conductivity masses, averaged over each edge's carriers at 300 K", "program": "The DFT code and BoltzTraP2 26.3.1"}, "notes": ["A carrier's mass is the harmonic mean over directions.", "The distance to the next band is the least at one k-point, among the states within 0.1 eV of the edge.", "A density-of-states mass is that of one band with both spins which would hold as many carriers.", "The moments are held in their order, which a real crystal may have lost at 300 K. Another order, even of nearly the same energy, can halve or double a heavy mass.", "These masses can depend strongly on the U, and with the same U two codes differed by a quarter in one of our tests. Real carriers in such a crystal may hop as small polarons, which are left out.", "Coordinates of k are in the reciprocal axes of the conventional cell.", "The remaining notes are on the crystal's structure and ground state.", "In our tests on oxides, the gap in r²SCAN with a U missed measured ones by 0.5 eV on average, and was about as often too wide as too narrow.", "r²SCAN+U+rVV10 can choose the wrong magnetic order, or give one to a crystal that really has none."], "caution": "Some of these results are doubtful; see the notes after them.", "values": {"electron_mass_mₑ": 0.98, "electron_masses_by_direction_mₑ": {"in the ab plane": 0.85, "along c": 1.4}, "electron_density_of_states_mass_mₑ": 2.0, "effective_density_of_conduction_states_at_300_K_per_cm3": 7.3e+19, "conduction_bottom_at": "near k = (0.3, 0, 0.94)", "distance_to_the_next_conduction_band_of_its_spin_eV": 1.07, "distance_to_the_conduction_bottom_of_the_other_spin_eV": 0.63, "hole_mass_mₑ": 3.8, "hole_masses_by_direction_mₑ": {"in the ab plane": 2.8, "along c": 18}, "hole_density_of_states_mass_mₑ": 13, "effective_density_of_valence_states_at_300_K_per_cm3": 1.2e+21, "valence_top_at": "near k = (0.14, 0, 1)", "distance_to_the_next_valence_band_of_its_spin_eV": 0.48, "distance_to_the_valence_top_of_the_other_spin_eV": 0.17}, "structure": {"cell": {"a": 2.865, "c": 13.233}, "sites": [["Mn", "3a", 0, 0, 0], ["O", "6c", 0, 0, 0.2619]], "relaxed_in": "r²SCAN+U+rVV10 (U = 1.7 eV on Mn)", "starting_structure": "a calculated one from the Alexandria database"}, "ground_state": {"method": "r²SCAN+U+rVV10", "program": "dft", "energy_above_hull_meV_per_atom": 71, "magnetic_order": "ferromagnetic", "kind_of_order_is_decided_in_this_method": false}, "notes_on_the_results": {"notes": ["HSE06 puts the valence top near k = (0.14, 0, 0.25), so the holes' masses may differ from these.", "The remaining notes are on the crystal's structure and ground state.", "The crystal lies 71 meV per atom above another structure of this formula, a measured one (COD 1514234) in space group P4_2/mnm.", "The magnetic order is undecided, since the lowest states are too close to rank with confidence.", "The gap depends on the order: in r²SCAN+U+rVV10 and on the same k-points, another state, with opposed spins and no net moment, has a gap that is 0.24 eV wider."], "on_the_method": {"known_error": "We have no test on magnets or on bands as narrow as its holes', whose masses depend strongly on the functional and the U, and whose real carriers often hop as small polarons."}}, "run_times": {"this_property": ["r²SCAN+U+rVV10 single point with band energies, 6 runs (3 atoms, 1,350 k-points, spin-polarised): from 5 s (bands at 1 k-point) to 22 s (bands at 298 k-points) on 4 vCPUs (Intel Xeon), summing to 82 s.", "BoltzTraP2, band interpolation and Boltzmann transport (3 atoms, 3 bands, 685 irreducible k-points): 20 s on 4 vCPUs (AMD EPYC).", "Together these used 6.8 vCPU-minutes."]}}